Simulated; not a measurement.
{"formula": "Sc4C2S", "space_group": "Cmcm", "property": "relaxed structure and formation energy", "method": {"name": "r²SCAN", "program": "dft", "known_error": "On alloys and other crystals with few anions or none in our tests, it missed measured formation enthalpies by 0.05 eV per atom and volumes by 1.5% on average. Its competing phases and elements may have used any of our builds. Put on one zero, their energies agreed within 0.13 meV per atom in nine of ten, but about one magnetic run in fifty ended in another state."}, "notes": ["A learned potential took the relaxation's first steps, and DFT finished it. No distortion of lower symmetry was looked for, except any that an order of spins or orbitals brings, so the crystal may be unstable against one.", "The hull is built from a list of measured and predicted phases of these elements, in the same method. Most of those were relaxed by a learned potential and then loosely by DFT, which in a few left the potential's cell as it was.", "In our tests the cohesive energies of 22 transition metals missed by 0.4 eV per atom on average, and a compound carries its elements' errors in proportion.", "The states at the Fermi level are averaged over about 0.1 eV.", "A label such as Sc1 counts that element's sites, in the structure's order.", "The formation energy is relative to hcp Sc (ferromagnetic in r²SCAN, unlike the real metal; the moments lower that metal by about 40 meV per Sc atom), graphite and orthorhombic S₈.", "Our list of phases has no other structure of this formula, so none was compared."], "caution": "Some of these results are doubtful; see the notes after them.", "values": {"formation_energy_eV_per_atom": -1.093, "energy_above_hull_meV_per_atom": 52, "cohesive_energy_eV_per_atom": 5.99, "band_gap_eV": 0.0, "states_at_fermi_level_per_eV_per_atom": 0.36, "unenhanced_sommerfeld_coefficient_mJ_per_K2_per_mol_of_atoms": 0.84, "density_g_per_cm3": 3.61, "volume_Å3_per_atom": 15.51, "magnetic_order": "antiferromagnetic", "kind_of_order_is_decided_in_this_method": true, "net_moment_μB_per_formula_unit": 0.0, "dimensions_of_bonding": 3, "is_polar": false, "nearest_neighbours_Å": {"Sc–C": 2.27, "Sc–S": 2.59}, "neighbours": {"Sc1": "4 C at 2.38 Å, 2 S at 3.10 Å and 12 Sc (2 at 3.16, 4 at 3.40 and 6 at 3.41 Å) [ScC₄S₂ octahedron]", "Sc2": "2 C at 2.27 Å (140° apart), 2 S at 2.59 Å and 10 Sc (4 at 3.21, 4 at 3.40 and 2 at 3.41 Å)", "Sc3": "3 C at 2.27 Å, 2 S at 2.77 Å and 10 Sc at 3.00 to 3.41 Å", "C": "6 Sc (4 at 2.27 and 2 at 2.38 Å)", "S": "8 Sc (2 at 2.59, 4 at 2.77 and 2 at 3.10 Å)"}, "lowest_mixture_of_other_formulas": [{"formula": "Sc6C3S2", "space_group": "C2/m", "share_of_atoms": 0.786, "formation_energy_eV_per_atom": -1.3, "structure_is_from": "Alexandria"}, {"formula": "Sc2C", "space_group": "R-3m", "share_of_atoms": 0.214, "formation_energy_eV_per_atom": -0.579, "structure_is_by_analogy": true}], "energy_above_that_mixture_meV_per_atom": 52}, "structure": {"cell": {"a": 3.409, "b": 11.19, "c": 11.389}, "sites": [["Sc", "4a", 0, 0, 0], ["Sc", "4c", 0, 0.4351, 0.25], ["Sc", "8f", 0, 0.2602, 0.608], ["C", "8f", 0, 0.366, 0.0623], ["S", "4c", 0, 0.1089, 0.25]], "relaxed_in": "r²SCAN", "before_relaxation": {"source": "a calculated one from the Alexandria database", "space_group": "Cmcm", "cell": {"a": 3.417, "b": 11.18, "c": 11.432}, "sites": [["Sc", "4a", 0, 0, 0], ["Sc", "4c", 0, 0.4349, 0.25], ["Sc", "8f", 0, 0.2611, 0.608], ["C", "8f", 0, 0.3659, 0.0619], ["S", "4c", 0, 0.1095, 0.25]]}}, "notes_on_the_results": {"notes": ["Through its 4 C and 2 S, Sc1 shares edges with 12 Sc, and corners with 10 Sc (Sc–C/S–Sc 134 to 176°). Through its 2 C and 2 S, Sc2 shares edges with 6 Sc, and corners with 12 Sc (Sc–C/S–Sc 82 to 169°). Through its 3 C and 2 S, Sc3 shares edges with 9 Sc, and corners with 11 Sc (Sc–C/S–Sc 90 to 176°).", "The relaxed crystal is itself among the listed phases, one from Alexandria.", "Only some starts reach its moments, and DFT often gives such a metal moments that the real one lacks, so this one's may not be real."]}, "run_times": {"relaxation_and_ground_state": ["The learned potential PET-MAD, first guess at the structure, which DFT may not use (14 atoms): 11 s on 4 vCPUs (AMD EPYC).", "r²SCAN single point, 15 runs: from 12 s (14 atoms, 180 k-points, light settings) to 3.4 min (28 atoms, 90 k-points, spin-polarised, light settings) on 4 vCPUs, summing to 15 min.", "r²SCAN single point (28 atoms, 90 k-points, spin-polarised, light settings): 4 s on one H100 GPU.", "r²SCAN single point, 2 runs (28 atoms, 90 k-points, spin-polarised, light settings): 18 to 34 s each on 16 vCPUs.", "r²SCAN relaxation, 2 runs (14 atoms, 192 k-points): 61 s (spin-polarised, 5 steps) and 64 s (6 steps) on 4 vCPUs (Intel Xeon).", "r²SCAN single point with band energies (28 atoms, 240 k-points, bands at 129 k-points, spin-polarised): 5 s on one H100 GPU.", "Together these used 81 vCPU-minutes and 8 s of an H100."]}}